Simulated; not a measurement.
{"formula": "Ag3Ga2Al", "space_group": "Pmmn", "property": "relaxed structure and formation energy", "method": {"name": "r²SCAN", "program": "dft", "known_error": "On alloys and other crystals with few anions or none in our tests, it missed measured formation enthalpies by 0.05 eV per atom and volumes by 1.5% on average. Its competing phases and elements may have used any of our builds. Put on one zero, their energies agreed within 0.13 meV per atom in nine of ten, but about one magnetic run in fifty ended in another state."}, "notes": ["A learned potential took the relaxation's first steps, and DFT finished it. No distortion of lower symmetry was looked for, except any that an order of spins or orbitals brings, so the crystal may be unstable against one.", "The hull is built from a list of measured and predicted phases of these elements, in the same method. Most of those were relaxed by a learned potential and then loosely by DFT, which in a few left the potential's cell as it was.", "In our tests the cohesive energies of 22 transition metals missed by 0.4 eV per atom on average, and a compound carries its elements' errors in proportion.", "The states at the Fermi level are averaged over about 0.1 eV.", "A label such as Ag1 counts that element's sites, in the structure's order.", "The formation energy is relative to fcc Ag, α-Ga and fcc Al.", "Our list of phases has no other structure of this formula, so none was compared."], "structure": {"origin_choice": 2, "cell": {"a": 4.779, "b": 8.752, "c": 4.796}, "sites": [["Ag", "2a", 0.25, 0.25, 0.1138], ["Ag", "4e", 0.25, 0.5871, 0.0949], ["Ga", "4e", 0.25, 0.0805, 0.5984], ["Al", "2b", 0.25, 0.75, 0.5886]], "relaxed_in": "r²SCAN", "before_relaxation": {"source": "a calculated one from the Alexandria database", "space_group": "Pmmn", "origin_choice": 2, "cell": {"a": 4.818, "b": 8.958, "c": 4.814}, "sites": [["Ag", "2a", 0.25, 0.25, 0.1127], ["Ag", "4e", 0.25, 0.5874, 0.0973], ["Ga", "4e", 0.25, 0.0809, 0.5985], ["Al", "2b", 0.25, 0.75, 0.592]]}}, "values": {"formation_energy_eV_per_atom": 0.006, "energy_above_hull_meV_per_atom": 48, "cohesive_energy_eV_per_atom": 2.97, "band_gap_eV": 0.0, "states_at_fermi_level_per_eV_per_atom": 0.25, "unenhanced_sommerfeld_coefficient_mJ_per_K2_per_mol_of_atoms": 0.59, "density_g_per_cm3": 8.11, "volume_Å3_per_atom": 16.72, "magnetic_order": "none", "dimensions_of_bonding": 3, "is_polar": false, "nearest_neighbours_Å": {"Ag–Al": 2.76, "Ag–Ga": 2.76}, "neighbours": {"Ag1": "4 Ga (2 at 2.76 and 2 at 2.88 Å), 2 Al at 2.78 Å and 6 Ag (2 at 2.95 and 4 at 2.96 Å) [anticuboctahedron]", "Ag2": "2 Al at 2.76 and 2.82 Å, 4 Ga (1 at 2.80, 2 at 2.81 and 1 at 2.83 Å) and 6 Ag at 2.85 to 2.98 Å [anticuboctahedron]", "Ga": "6 Ag at 2.76 to 2.88 Å, 3 Al (1 at 2.89 and 2 at 2.95 Å) and 3 Ga (2 at 2.93 and 1 at 2.97 Å) [anticuboctahedron]", "Al": "6 Ag (2 at 2.76, 2 at 2.78 and 2 at 2.82 Å) and 6 Ga (2 at 2.89 and 4 at 2.95 Å) [anticuboctahedron]"}, "lowest_mixture_of_other_formulas": [{"formula": "Ag3Al", "space_group": "R3", "share_of_atoms": 0.667, "formation_energy_eV_per_atom": -0.064, "structure_is_from": "the Materials Project"}, {"formula": "Ga", "share_of_atoms": 0.333}], "energy_above_that_mixture_meV_per_atom": 48}, "notes_on_the_results": {"notes": ["The relaxed crystal is itself among the listed phases, one from Alexandria.", "No lower state came from starting with parallel spins.", "Its electrons could fill whole bands, but these overlap the next by at least 1.78 eV."]}, "run_times": {"relaxation_and_ground_state": ["The learned potential PET-MAD, first guess at the structure, which DFT may not use (12 atoms): 15 s on 4 vCPUs (AMD EPYC).", "r²SCAN single point, 4 runs (12 atoms): from 13 s (150 k-points, light settings) to 19 s (150 k-points, spin-polarised, light settings) on 4 vCPUs (AMD EPYC), summing to 68 s.", "r²SCAN single point (12 atoms, 450 k-points): 10 s on 16 vCPUs (AMD EPYC).", "r²SCAN relaxation, 2 runs (12 atoms, 6 steps): 18 s (192 k-points) and 18 s (450 k-points) on 16 vCPUs (AMD EPYC).", "r²SCAN single point with band energies (12 atoms, 216 k-points, bands at 203 k-points): 16 s on 16 vCPUs (AMD EPYC).", "Together these used 22 vCPU-minutes."]}}